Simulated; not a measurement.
{"formula": "C16H10AgF6N4O2Sb", "space_group": "P-1", "property": "electric field gradients and quadrupole couplings", "method": {"name": "r²SCAN+rVV10", "program": "dft", "known_error": "In our tests on 74 crystals, 83 quadrupole couplings of various elements lay typically 10% from the measured ones, and within 25% four times in five, though small ones can be far off."}, "notes": ["The gradients are for atoms at rest. Vzz is the tensor's principal value of largest size. A coupling is the size of eQVzz/h, for the isotope's tabulated quadrupole moment Q (Stone, IAEA, INDC(NDS)-0833, 2021). A site's number counts its element's sites in the structure's order.", "Spin–orbit coupling is left out, which can move the gradients at and beside Sb. In our tests it moved some heavy elements' by next to nothing, and Bi's in Bi₂Se₃ by over half.", "Our tests had no ²H, and no ¹⁴N in a molecule. Where water or a CH₃, NH₃ or NH₄ group turns, a measured coupling is an average, and can be far smaller.", "The remaining notes are on the crystal's structure and ground state.", "r²SCAN+rVV10 puts Cu's and Ag's filled d levels too high, so such a compound's gap is typically 0.6 to 1.1 eV too narrow, and can close."], "caution": "Some of these results are doubtful; see the notes after them.", "structure": {"cell": {"a": 8.068, "b": 10.162, "c": 13.116, "alpha": 98.14, "beta": 107.78, "gamma": 108.43}, "sites": [["Ag", "2i", 0.1186, 0.1883, 0.0079], ["Sb", "2i", 0.5112, 0.9128, 0.7264], ["C", "2i", 0.0276, 0.158, 0.6215], ["C", "2i", 0.0319, 0.197, 0.2377], ["C", "2i", 0.0717, 0.4323, 0.205], ["C", "2i", 0.0756, 0.0246, 0.7656], ["C", "2i", 0.077, 0.2858, 0.5904], ["C", "2i", 0.119, 0.6609, 0.1625], ["C", "2i", 0.1119, 0.3516, 0.2797], ["C", "2i", 0.1282, 0.1528, 0.7274], ["C", "2i", 0.1583, 0.5819, 0.2414], ["C", "2i", 0.227, 0.4077, 0.663], ["C", "2i", 0.2325, 0.4202, 0.39], ["C", "2i", 0.28, 0.6516, 0.3517], ["C", "2i", 0.2814, 0.2736, 0.8014], ["C", "2i", 0.3144, 0.5693, 0.4255], ["C", "2i", 0.3298, 0.4002, 0.7682], ["C", "2i", 0.49, 0.5217, 0.8413], ["O", "2i", 0.0048, 0.109, 0.3047], ["O", "2i", 0.3814, 0.7511, 0.9921], ["N", "2i", 0.0237, 0.8756, 0.8647], ["N", "2i", 0.0854, 0.7203, 0.0949], ["N", "2i", 0.094, 0.0188, 0.8668], ["N", "2i", 0.3774, 0.3804, 0.1005], ["H", "2i", 0.0268, 0.6198, 0.8797], ["H", "2i", -0.0057, 0.2894, 0.5093], ["H", "2i", 0.0925, 0.9356, 0.435], ["H", "2i", 0.2642, 0.3561, 0.4469], ["H", "2i", 0.2666, 0.5083, 0.6403], ["H", "2i", 0.3434, 0.7679, 0.3785], ["H", "2i", 0.3385, 0.8114, 1.0325], ["H", "2i", 0.3663, 0.2678, 0.8815], ["H", "2i", 0.4063, 0.6224, 0.5113], ["H", "2i", 0.3874, 0.7883, -0.071], ["F", "2i", 0.3215, 0.8083, 0.7748], ["F", "2i", 0.2988, 0.9872, 0.322], ["F", "2i", 0.3287, 0.8584, 0.5811], ["F", "2i", 0.3125, 0.0364, 0.1263], ["F", "2i", 0.4637, 0.0809, 0.7593], ["F", "2i", 0.4408, 0.256, 0.3082]], "relaxed_in": "r²SCAN+rVV10", "starting_structure": "a measured one from the Crystallography Open Database"}, "values": {"sites": {"Ag": {"Vzz_1e21_V_per_m2": 6.34, "asymmetry": 0.59}, "Sb": {"Vzz_1e21_V_per_m2": 1.25, "asymmetry": 0.43, "Vzz_axis": "at 86° to its shortest bond (to F)", "isotope": "121Sb", "quadrupole_coupling_size_MHz": 16.5, "highest_NQR_line_MHz": 4.78}, "C1": {"Vzz_1e21_V_per_m2": 3.5, "asymmetry": 0.17}, "C2": {"Vzz_1e21_V_per_m2": -3.26, "asymmetry": 0.5}, "C3": {"Vzz_1e21_V_per_m2": 3.36, "asymmetry": 0.25}, "C4": {"Vzz_1e21_V_per_m2": -3.25, "asymmetry": 0.52}, "C5": {"Vzz_1e21_V_per_m2": 3.13, "asymmetry": 0.06}, "C6": {"Vzz_1e21_V_per_m2": -3.72, "asymmetry": 0.05}, "C7": {"Vzz_1e21_V_per_m2": -1.9, "asymmetry": 0.9}, "C8": {"Vzz_1e21_V_per_m2": -1.94, "asymmetry": 0.82}, "C9": {"Vzz_1e21_V_per_m2": -2.05, "asymmetry": 0.19}, "C10": {"Vzz_1e21_V_per_m2": 3.2, "asymmetry": 0.27}, "C11": {"Vzz_1e21_V_per_m2": 3.34, "asymmetry": 0.17}, "C12": {"Vzz_1e21_V_per_m2": 3.5, "asymmetry": 0.27}, "C13": {"Vzz_1e21_V_per_m2": 3.53, "asymmetry": 0.34}, "C14": {"Vzz_1e21_V_per_m2": 3.15, "asymmetry": 0.09}, "C15": {"Vzz_1e21_V_per_m2": -2.06, "asymmetry": 0.16}, "C16": {"Vzz_1e21_V_per_m2": -3.64, "asymmetry": 0.09}, "O1": {"Vzz_1e21_V_per_m2": 13.4, "asymmetry": 0.14, "isotope": "17O", "quadrupole_coupling_size_MHz": 8.29, "highest_NQR_line_MHz": 2.48}, "O2": {"Vzz_1e21_V_per_m2": -15.6, "asymmetry": 0.78, "isotope": "17O", "quadrupole_coupling_size_MHz": 9.68, "highest_NQR_line_MHz": 2.66}, "N1": {"Vzz_1e21_V_per_m2": -7.72, "asymmetry": 0.76, "isotope": "14N", "quadrupole_coupling_size_MHz": 3.82, "highest_NQR_line_MHz": 3.58}, "N2": {"Vzz_1e21_V_per_m2": -6.78, "asymmetry": 0.13, "isotope": "14N", "quadrupole_coupling_size_MHz": 3.35, "highest_NQR_line_MHz": 2.62}, "N3": {"Vzz_1e21_V_per_m2": -7.28, "asymmetry": 0.81, "isotope": "14N", "quadrupole_coupling_size_MHz": 3.6, "highest_NQR_line_MHz": 3.43}, "N4": {"Vzz_1e21_V_per_m2": -6.02, "asymmetry": 0.17, "isotope": "14N", "quadrupole_coupling_size_MHz": 2.97, "highest_NQR_line_MHz": 2.36}, "H1": {"Vzz_1e21_V_per_m2": 2.72, "asymmetry": 0.08, "isotope": "2H", "quadrupole_coupling_size_MHz": 0.188, "highest_NQR_line_MHz": 0.145}, "H2": {"Vzz_1e21_V_per_m2": 2.86, "asymmetry": 0.05, "isotope": "2H", "quadrupole_coupling_size_MHz": 0.198, "highest_NQR_line_MHz": 0.151}, "H3": {"Vzz_1e21_V_per_m2": 2.85, "asymmetry": 0.05, "isotope": "2H", "quadrupole_coupling_size_MHz": 0.197, "highest_NQR_line_MHz": 0.15}, "H4": {"Vzz_1e21_V_per_m2": 2.85, "asymmetry": 0.06, "isotope": "2H", "quadrupole_coupling_size_MHz": 0.197, "highest_NQR_line_MHz": 0.151}, "H5": {"Vzz_1e21_V_per_m2": 2.84, "asymmetry": 0.06, "isotope": "2H", "quadrupole_coupling_size_MHz": 0.196, "highest_NQR_line_MHz": 0.15}, "H6": {"Vzz_1e21_V_per_m2": 2.82, "asymmetry": 0.06, "isotope": "2H", "quadrupole_coupling_size_MHz": 0.195, "highest_NQR_line_MHz": 0.149}, "H7": {"Vzz_1e21_V_per_m2": 4.33, "asymmetry": 0.12, "isotope": "2H", "quadrupole_coupling_size_MHz": 0.299, "highest_NQR_line_MHz": 0.233}, "H8": {"Vzz_1e21_V_per_m2": 2.59, "asymmetry": 0.08, "isotope": "2H", "quadrupole_coupling_size_MHz": 0.179, "highest_NQR_line_MHz": 0.138}, "H9": {"Vzz_1e21_V_per_m2": 2.8, "asymmetry": 0.06, "isotope": "2H", "quadrupole_coupling_size_MHz": 0.193, "highest_NQR_line_MHz": 0.148}, "H10": {"Vzz_1e21_V_per_m2": 4.24, "asymmetry": 0.12, "isotope": "2H", "quadrupole_coupling_size_MHz": 0.293, "highest_NQR_line_MHz": 0.229}, "F1": {"Vzz_1e21_V_per_m2": 14.4, "asymmetry": 0.04}, "F2": {"Vzz_1e21_V_per_m2": 15.0, "asymmetry": 0.04}, "F3": {"Vzz_1e21_V_per_m2": 15.1, "asymmetry": 0.01}, "F4": {"Vzz_1e21_V_per_m2": 15.3, "asymmetry": 0.06}, "F5": {"Vzz_1e21_V_per_m2": 15.2, "asymmetry": 0.03}, "F6": {"Vzz_1e21_V_per_m2": 14.8, "asymmetry": 0.05}}}, "ground_state": {"method": "r²SCAN+rVV10", "program": "dft", "energy_above_hull_meV_per_atom": 275, "magnetic_order": "none"}, "notes_on_the_results": {"notes": ["By Löwdin's projections, Sb's p orbital along the axis of Vzz holds 0.49 electrons, and the two across it 0.49 each on average. These counts move charge from anions to cations, so they compare only between sites with like neighbours, and to about 0.03 electron. In our tests an imbalance of under 0.2 electron followed the gradient poorly.", "Where the asymmetry is near 1, Vzz's sign and axis say little.", "The remaining notes are on the crystal's structure and ground state.", "The crystal's relaxation moved far from the starting structure.", "Its volume ends 6% smaller than in the measured structure from which it began. The calculation leaves out thermal and zero-point expansion."]}, "run_times": {"this_property": ["r²SCAN+rVV10 single point with electric field gradients (80 atoms, 60 k-points): 61 s on 16 vCPUs (AMD EPYC).", "r²SCAN+rVV10 single point (80 atoms, 60 k-points): 97 s on 16 vCPUs (AMD EPYC).", "Together these used 42 vCPU-minutes."]}}